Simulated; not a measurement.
{"formula": "Zr3CSe3", "space_group": "P2_1/m", "property": "orbital make-up of the electronic states", "method": {"name": "r²SCAN, with Löwdin's projections of the states", "program": "our DFT code", "known_error": "In our tests on 61 crystals, our DFT code and VASP agreed within 0.05 eV on a centre and 1 point on a share nine times in ten, but another choice of orbitals often changes a share by 10 to 60% of itself, and typically moves a centre by 0.1 eV, or by 0.3 for an early metal's d and 0.7 for a metal's p."}, "notes": ["Our DFT code projects the states on free atoms' orbitals, made orthogonal by Löwdin's method, and our own script averages over energy, so counts and shares are approximate.", "A shell's centre is the mean energy of the middle 80% of its filled states, over all its element's atoms, and its marks are the means around their 10% and 90% points. Its count includes its share of the bonds, so a formally empty shell has one too.", "Energies are from the Fermi level, and states are counted down to −17 eV. A shell may have gaps between its marks, so its centre is a mean and needn't be a level. Weight in a distant band can pull a mark far out, and the centre too.", "Densities of states are of both spins, and are converged to about 5%, except beside narrow peaks and in dips. Those at the Fermi level are averaged over about 0.1 eV, so beside a steep edge they take in its tail.", "The rest of the states lies in shells that aren't named, such as most elements' outer s, or in no orbital, as between the atoms. Most metals' empty p shells aren't projected on, so their neighbours' counts and shares take in part of that weight.", "These states are calculated without spin–orbit coupling, which would split Se 4p."], "values": {"filled_shells": {"Zr 4d": {"electrons_per_atom": 2.8, "centre_eV": null, "lower_mark_eV": null, "upper_mark_eV": -0.8}, "C 2p": {"electrons_per_atom": 3.3, "centre_eV": -3.42, "lower_mark_eV": -4.8, "upper_mark_eV": -2.6}, "Se 4p": {"electrons_per_atom": 4.5, "centre_eV": -3.4, "lower_mark_eV": -5.2, "upper_mark_eV": -1.6}}, "states_at_the_fermi_level_per_eV_per_atom": 0.24, "mean_states_per_eV_per_atom_in_ranges_from_the_fermi_level": {"−1.5 to 0 eV": 0.27, "−0.3 to 0 eV": 0.2, "0 to 0.3 eV": 0.2, "0 to 1.5 eV": 0.36}, "shares_at_the_fermi_level_percent": {"Zr 4d": 79, "Se 4p": 16, "C 2p": 2, "the rest": 3}, "states_at_the_fermi_level_per_eV_per_atom_of_its_element": {"Zr 4d": 0.44, "C 2p": 0.041, "Se 4p": 0.086}}, "structure": {"cell": {"a": 7.519, "b": 3.597, "c": 10.378, "beta": 90.98}, "sites": [["Zr", "2e", 0.0961, 0.25, 0.3919], ["Zr", "2e", 0.1176, 0.25, 0.8441], ["Zr", "2e", 0.6788, 0.25, 0.3791], ["C", "2e", 0.1201, 0.25, 0.6228], ["Se", "2e", 0.1414, 0.25, 0.1265], ["Se", "2e", 0.6201, 0.25, 0.6326], ["Se", "2e", 0.6255, 0.25, 0.1267]], "relaxed_in": "r²SCAN", "starting_structure": "a calculated one from the Alexandria database"}, "ground_state": {"method": "r²SCAN", "program": "our DFT code", "energy_above_hull_meV_per_atom": 21, "magnetic_order": "none"}, "notes_on_the_results": {"notes": ["Part of Zr 4d lies far down, among the s bands, which pull its lower mark down to −8.8 eV, and can pull its centre too, which comes out at −3.34 eV, so neither is given as a value.", "Within 1.5 eV of the Fermi level the density of states, per eV and atom and averaged over about 0.1 eV, is highest (0.46) at +0.70 eV. Within 1.5 eV of the Fermi level it is lowest (0.13) at −0.35 eV."]}, "run_times": {"this_property": ["Our DFT code, r²SCAN single point with density of states (14 atoms, 200 k-points, 1,134-point k-mesh for the density of states): 69 s on 16 vCPUs (AMD EPYC)."]}}